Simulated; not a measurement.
{"formula": "UAu2Sn", "space_group": "I4/mmm", "property": "Mössbauer parameters", "of": {"nucleus": "197Au"}, "method": {"name": "r²SCAN", "program": "dft", "known_error": "Those of linear gold(I) were 11 to 38% too small, and those of square-planar gold(III) up to 1.9 mm/s off, most of all where the measured one is near zero. These runs use the DFT code's usual PAW data, as the ground state did."}, "notes": ["The hyperfine field rests on the calculated magnetic order, leaves out its orbital and dipolar parts, which can be as large, and isn't given as a value. It has hardly been tested at this nucleus, and may be several times off.", "Spin–orbit coupling is left out, which can move the gradients at and beside U, Au and Sn. In our tests it moved some heavy elements' by next to nothing, and Bi's in Bi₂Se₃ by over half.", "The gradients are those of the magnetic state, whose order, uneven filling of the orbitals or slight distortion can give a site a gradient or an asymmetry that the structure's symmetry forbids.", "The line was fitted to shifts from −1.47 to +2.45 mm/s, so one outside that range may be further off.", "The remaining notes are on the crystal's structure and ground state.", "A partly filled 5f shell has several states in r²SCAN, and a calculation can end in one that is up to 0.1 eV per atom above the lowest, with another gap and another ranking of the magnetic orders. In our tests, r²SCAN's volumes for metals with moments on uranium ran from 4% too small to 7% too large. An order of the 5f electrons can distort a crystal far more here than it really does: in our tests it strained a cubic one by 3.5%.", "DFT can miss strong correlation in the 5f bands of uranium, so the real states at the Fermi level may be quite different.", "r²SCAN can give a metal moments that are too large, or that the real one lacks, and can choose the wrong order."], "caution": "The crystal's structure or ground state is in some doubt; see the notes after the results.", "values": {"sites": {"Au": {"isomer_shift_mm_per_s": null, "quadrupole_splitting_mm_per_s": -0.14, "Vzz_1e21_V_per_m2": -1.33, "asymmetry": 0.09, "Vzz_axis": "along c", "contact_hyperfine_field_T": null}}}, "structure": {"cell": {"a": 4.896, "c": 7.413}, "sites": [["U", "2a", 0, 0, 0], ["Au", "4d", 0, 0.5, 0.25], ["Sn", "2b", 0, 0, 0.5]], "relaxed_in": "r²SCAN", "starting_structure": "a measured one from the Crystallography Open Database"}, "ground_state": {"method": "r²SCAN", "program": "dft", "energy_above_hull_meV_per_atom": 0, "magnetic_order": "antiferromagnetic"}, "notes_on_the_results": {"notes": ["The parameters are for atoms at rest. Velocities are for the γ ray of 77.3 keV. The splitting has the sign of eQVzz, for the ground level's tabulated quadrupole moment Q of +547 mb (Stone, IAEA, INDC(NDS)-0833, 2021).", "At Au the isomer shift comes out as +5.47 mm/s.", "At Au, a coarser mesh of k-points changes the quadrupole splitting by 0.02 mm/s.", "At Au the calculation gives a contact hyperfine field of zero.", "By Löwdin's projections in the DFT code, Au's d orbitals hold 9.57 electrons, and dxy + dx²−y² − (dxz + dyz)/2 − dz² is +0.02, with z along the axis of Vzz. These counts move charge from anions to cations, so they compare only between sites with like neighbours, and to about 0.03 electron. A positive imbalance makes Vzz more positive, but uneven p orbitals, which aren't counted, often outweigh it.", "The isomer shift is against a source in Pt, from the density at the nucleus by a straight line that is fitted to the measured shifts of 12 sites. It misses those by nearly a fifth of their range, so the shift isn't given as a value.", "The remaining notes are on the crystal's structure and ground state.", "Its volume ends 5% larger than in the measured structure from which it began, which is beyond the usual error.", "The crystal's relaxation began in space group Fm-3m with 4 atoms in the primitive cell, and didn't keep that symmetry.", "The ground state's moments on uranium are the spins alone, without the orbital moments that spin–orbit coupling brings. The real moments on uranium, and their order, may be quite different, and in many such metals they vanish."]}, "run_times": {"this_property": ["r²SCAN single point with electric field gradients (16 atoms, 600 k-points, spin-polarised): 2.7 min on 16 vCPUs (Intel Xeon).", "r²SCAN single point with electric field gradients on a coarser k-mesh as a check (16 atoms, 245 k-points, spin-polarised): 2.4 min on 4 vCPUs (Intel Xeon).", "r²SCAN single point (16 atoms, 864 k-points, spin-polarised): 1.7 min on 16 vCPUs (AMD EPYC).", "Together these used 80 vCPU-minutes."]}}